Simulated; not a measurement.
{"formula": "FeTaNb2Se10", "space_group": "Pm", "property": "band gap", "method": {"name": "HSE06, without phonons or spin–orbit coupling", "program": "dft", "known_error": "In our tests HSE06 left no gap in two magnets that are measured to have one of about 1 eV or more."}, "notes": ["The calculation keeps the crystal's symmetry, so it could miss a gap that needs orbitals or charges to order, or atoms to pair.", "Spin–orbit coupling, which is left out, can open a gap in a partly filled 4d or 5d shell.", "The remaining notes are on the crystal's structure and ground state.", "Without a U, r²SCAN+rVV10 can turn an insulating sulfide or selenide with moments into a metal, as r²SCAN did GaV₄S₈ in our tests, though most such metals had no gap in HSE06 either.", "r²SCAN+rVV10 can give a metal moments that are too large, or that the real one lacks, and can choose the wrong order."], "caution": "The crystal's structure or ground state is in some doubt; see the notes after the results.", "values": {"band_gap_eV": 0.0}, "structure": {"cell": {"a": 9.218, "b": 3.503, "c": 10.546, "beta": 114.74}, "sites": [["Fe", "1a", 0, 0, 0], ["Ta", "1b", 0.0906, 0.5, 0.8245], ["Nb", "1a", 0.2738, 0, 0.5553], ["Nb", "1b", 0.8328, 0.5, 0.279], ["Se", "1a", 0.048, 0, 0.2859], ["Se", "1a", 0.3046, 0, 0.8248], ["Se", "1a", 0.6013, 0, 0.1503], ["Se", "1a", 0.7081, 0, 0.3962], ["Se", "1a", 0.8706, 0, 0.7367], ["Se", "1b", 0.0586, 0.5, 0.5509], ["Se", "1b", 0.2084, 0.5, 0.0813], ["Se", "1b", 0.3902, 0.5, 0.4326], ["Se", "1b", 0.5096, 0.5, 0.6772], ["Se", "1b", 0.8074, 0.5, 1.0088]], "relaxed_in": "r²SCAN+rVV10", "starting_structure": "a calculated one from the Materials Project"}, "ground_state": {"method": "r²SCAN+rVV10", "program": "dft", "energy_above_hull_meV_per_atom": 15, "band_gap_eV": 0.0, "band_gap_with_spin_orbit_eV": 0.0, "magnetic_order": "ferromagnetic", "kind_of_order_is_decided_in_this_method": false}, "notes_on_the_results": {"notes": ["Neither spin has a gap at the Fermi level in HSE06.", "The remaining notes are on the crystal's structure and ground state.", "The magnetic order is undecided, since the lowest states are too close to rank with confidence."]}, "run_times": {"this_property": ["HSE06 single point with band energies (14 atoms, 70 k-points, bands at 14 k-points, spin-polarised): 5.2 min on 16 vCPUs (AMD EPYC).", "HSE06 single point with band energies (14 atoms, 70 k-points, bands at 14 k-points, spin-polarised): 1.7 min on 32 vCPUs (AMD EPYC).", "PBEsol+U single point, 8 runs (14 atoms, 12 k-points, spin-polarised): 11 to 34 s each on 4 vCPUs, summing to 3.0 min.", "PBEsol+U search for the lowest filling of the orbitals (14 atoms, 12 k-points, spin-polarised, light settings): 2.1 min on 4 vCPUs (Intel Xeon 6975P-C).", "Together these used 2.6 vCPU-hours."]}}